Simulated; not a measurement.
{"formula": "Mg5PdAu4", "space_group": "P4/mmm", "property": "optical response and colour of a metal", "method": {"name": "r²SCAN", "program": "dft", "known_error": "In our tests on 21 metals, its reflectance near 633 nm missed the measured one by 4 percentage points in the median, but by 19 to 28 in copper, TiN and AuAl₂, and in an earlier test by 38 in VN."}, "notes": ["The spectrum is that of independent particles, without local fields or spin–orbit coupling. The free electrons' damping isn't calculated, but taken as 0.1 eV. The transitions between bands are smeared by 0.1 eV, and their lifetimes, which would smooth peaks and dips, are left out.", "A reflectance is a flat surface's at normal incidence, and the colour is that of its mirror reflection in daylight. They and ε are means over polarisations. The film is free-standing and has that mean ε, and the sunlight is AM1.5G. The sphere is far smaller than the wavelength, and a value for a range is a mean over photon energy.", "r²SCAN puts the filled d bands of Au too high, so any transitions from them begin too low, in a true metal by some tenths of an eV.", "The lowest plasmon is taken as the first energy at which ε₁ rises through zero with an ε₂ under 2, or under 5 if that zero is sharp. The strongest peak of energy loss can lie far higher. Over 8 eV ε₁ often grazes zero, so the plasmon can be many eV wide, and another zero could have counted. Its energy hasn't been tested against measurement."], "values": {"unscreened_plasma_energy_of_free_electrons_eV": 7.9, "least_unscreened_plasma_energy_over_polarisations_eV": 7.44, "polarisation_of_plasmon_and_onset": "none, as they are those of the mean ε", "lowest_plasmon_eV": 14.22, "interband_onset_eV": null, "reflectance_percent": {"450 nm": 80, "550 nm": 85, "633 nm": 86, "650 nm": 86}, "permittivity_at_633_nm": {"ε1": -26, "ε2": 11}, "interband_ε2": {"0.5 eV": 55, "0.75 eV": 27, "1 eV": 25, "1.25 eV": 34, "1.5 eV": 22, "2 eV": 9.3, "3 eV": 3.8, "5 eV": 2.6}, "plasmonic_quality_−ε1/ε2_at_633_nm": 2.4, "colour_CIELAB": {"L*": 94, "a*": 0, "b*": 3, "C*": 3}, "sunlight_absorbed_by_an_opaque_piece_percent": 15, "daylight_through_a_10_nm_film_percent": 29, "width_of_hyperbolic_range_eV": 0.0, "absorption_of_a_small_sphere_in_water_um2_per_um3": {"400 to 700 nm": 12, "700 to 1350 nm": 2.0}, "mean_interband_ε2_from_800_to_2500_nm": 30}, "structure": {"cell": {"a": 3.234, "c": 16.38}, "sites": [["Mg", "1a", 0, 0, 0], ["Mg", "2g", 0, 0, 0.2035], ["Mg", "2g", 0, 0, 0.4062], ["Pd", "1d", 0.5, 0.5, 0.5], ["Au", "2h", 0.5, 0.5, 0.1018], ["Au", "2h", 0.5, 0.5, 0.3056]], "relaxed_in": "r²SCAN", "starting_structure": "a calculated one from the Alexandria database"}, "ground_state": {"method": "r²SCAN", "program": "dft", "energy_above_hull_meV_per_atom": 1, "magnetic_order": "none"}, "notes_on_the_results": {"notes": ["The free electrons' plasma energy is 7.90 eV (8.1 across c and 7.4 along c). The mean ε₁ first rises through zero at 7.54 eV, but with an ε₂ of 2.1 that is too damped to count as a plasmon. With such a loss a zero counts only if its width is under a fifth of its energy, and this one's width is 6.57 eV. The lowest zero that is sharp, or has little loss, is the plasmon at 14.22 eV.", "Up to 8 eV, the mean ε₂ of the transitions between bands has local peaks of 34 at 1.2 eV and 3.6 at 5.7 eV. It is already over 1 at 0.3 eV, the lowest energy that is looked at, so no onset is given. A clear window, in which it stays under 1 just above the plasmon, is looked for only where the plasmon lies under 5 eV.", "At 633 nm, depending on the polarisation, it reflects 86% across c and 88% along c, a contrast of 3 points by the unrounded values.", "Between 0.5 and 5 eV, a small sphere of it in water absorbs with its most prominent peak at 4.20 eV, where its cross-section for each volume is 185 μm² per μm³ and ε is −3.0 + 2.2i. The sphere's plasmon needs ε₁ near −3.5 and a small ε₂.", "From 7.52 eV to 7.57 eV, ε₁ is negative for one polarisation and positive for another. But to count as hyperbolic it has to be larger in size than ε₂ in both, and no such range is 0.05 eV wide. Within that stretch it comes nearest at 7.55 eV, where ε is 0.02 + 2.2i across c and −0.02 + 2.0i along c."]}, "run_times": {"this_property": ["r²SCAN single point with independent-particle optics (10 atoms, 507 k-points, 131 bands, k·p interpolation between the k-points): 71 s on 4 vCPUs (AMD EPYC)."]}}